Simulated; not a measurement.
{"formula": "Y(CN2)F", "space_group": "P2_1/m", "property": "point defect", "of": {"defect": "S on N's site", "site": ["N", "2e", 0.5595, 0.25, 0.7831]}, "method": {"name": "r²SCAN supercell at one k-point, searched from several starting structures in PBEsol, relaxed in VASP, given its energies by single points in our DFT code, corrected for its size, and set against HSE06's band edges", "program": "VASP 6.6.1 for the supercells' structures, with our DFT code for their energies, our DFT code for the band edges and the permittivity, and pydefect 0.10.1 for the correction", "known_error": "Twenty donors' levels were 0.15 eV from measured ones on average, but the seven deeper than 0.1 eV were 0.4 off and the worst 1.4; formation energies were 0.5 eV off for Schottky and Frenkel pairs, nearly all in halides, and a like calculation of neutral oxygen vacancies was 0.8 eV off. All those tests but the oxygen vacancies' had VASP's energies for the supercells, and not our DFT code's. The cells weren't relaxed again in our DFT code, which would usually change the energies only slightly. A capture's relaxation and emission peak are more sensitive to that."}, "notes": ["Charges from +1 to −1 were calculated, in a supercell of 80 atoms whose images lie 10.5 Å apart. There, at one mean-value k-point, away from Γ, VASP relaxed eleven defect structures with PBEsol, and then, with r²SCAN, the best at each charge that the defect held. A relaxation stops, often at its first step in the second functional, once it is predicted to gain under 4 meV more in the first or 8 meV in the second, and that gain is counted. One that runs out of steps may have up to 50 meV left. The size correction (after Kumagai and Oba) uses a static permittivity of 8.2 to 13.9 by axis. Of two sites it is on the one that is lowest at a charge of +1, by 0.21 eV in PBEsol. Its other charges were started only there, and on another site its levels may differ.", "The remaining notes are on the crystal's structure and ground state.", "The gap in r²SCAN is typically 20 to 30% too narrow, by our tests."], "caution": "Some of these results are doubtful; see the notes after them.", "structure": {"cell": {"a": 5.421, "b": 3.504, "c": 6.452, "beta": 97.38}, "sites": [["Y", "2e", 0.1443, 0.25, 0.2687], ["C", "2e", 0.3517, 0.25, 0.8318], ["N", "2e", 0.1381, 0.25, 0.8803], ["N", "2e", 0.5595, 0.25, 0.7831], ["F", "2e", 0.8346, 0.25, 0.4867]], "relaxed_in": "r²SCAN", "starting_structure": "a calculated one from the Alexandria database"}, "values": {"host_band_gap_eV": 4.56, "stable_charges": [1, 0, -1], "transition_levels": [{"charges": "+1/0", "above_valence_band_eV": 2.79, "below_conduction_band_eV": 1.77}, {"charges": "0/-1", "above_valence_band_eV": 2.98, "below_conduction_band_eV": 1.58}], "formation_energy_with_fermi_level_at_valence_band_top_eV": {"+1": 1.24, "0": 4.03, "-1": 7.01}, "formation_energy_with_fermi_level_in_mid_gap_eV": 3.52, "growth_for_these_energies": {"chemical_potentials_from_elements_at_0_K_eV": {"S": -1.9, "N": -0.61}, "in_equilibrium_with": ["the phases into which the crystal would decompose, in its place", "elemental C", "solid Y₂(CN₂)₃ (structure by analogy)", "solid YN from the Materials Project", "solid Y₄N₂S₃ from the Materials Project"]}, "unpaired_electrons": {"+1": 0, "0": 1, "-1": 0}, "capture_of_a_carrier": {"charge_before": 0, "captures": "hole", "zero_phonon_line_eV": 2.79, "relaxation_energy_eV": 1.44, "mean_phonon_energy_meV": 85, "huang_rhys_factor": 17.0, "classical_barrier_to_nonradiative_capture_eV": 0.32, "emission_peak_if_radiative_eV": 1.35, "emission_width_at_300_K_eV": 0.85}}, "ground_state": {"method": "r²SCAN", "program": "our DFT code", "energy_above_hull_meV_per_atom": 12, "magnetic_order": "none"}, "notes_on_the_results": {"notes": ["Aligned by the mean electrostatic potential, HSE06's valence-band top lies 0.49 eV below r²SCAN's, and its conduction-band bottom 0.32 eV above r²SCAN's, whose gap is 3.75 eV with the supercell's settings. Unless it is said below, a deep level stays put while those edges move, so its depth changes by that edge's shift.", "The formation energies and levels are from single points in our DFT code with r²SCAN, at the same k-point, on the structures that VASP relaxed: the perfect cell's and the defect's at charges of +1, 0 and −1. The elements' energies are our DFT code's too, as the chemical potentials are. The structures, the spins, the orbitals that decide which states count and the relaxation that follows a capture are VASP's. So are r²SCAN's own gap and band edges above, and the energy by which the perfect crystal traps a carrier, which therefore compares only roughly with the energies here.", "At a charge of +1, it has 1 C at 1.59 Å, where N had 1 C at 1.21 Å, and lies 0.7 Å off the site. At a charge of 0, with one unpaired electron and 46% of the atoms' spin on one C, it has 1 C at 1.68 Å, where N had 1 C at 1.21 Å, and lies 0.7 Å off the site. At a charge of −1, it has 1 C at 1.78 Å, where N had 1 C at 1.21 Å, and lies 0.6 Å off the site.", "By these energies the crystal can't form from F₂ and N₂ at 1000 K and 1 bar (−1.09 eV for F and −1.03 eV for N), so, of the growths that its competing phases allow, the one that needs the least of those gases is taken, whether or not it is the best. These energies put the crystal 12 meV per atom above its competing phases of other formulas, which is within the functional's error, so it is taken as level with them, which narrows the chemical potentials' range or fixes them.", "At a charge of 0 the defect can capture a hole from the valence-band top, which frees 2.79 eV. The atoms then move, by 2.7 amu^½ Å in mass-weighted distance, and give 1.44 eV to phonons, so the emission peaks at 1.35 eV. Of that relaxation, 0.33 eV is the correction for the cell's size, mostly for the ions' polarisation beyond it. The motion and its forces are only those within the cell. By the forces that set off that motion, the phonons' mean energy is 85 meV, and so the Huang–Rhys factor is 17. That makes the band 0.82 eV wide at half its height in the cold, and 0.85 eV at 300 K. The two states' parabolas cross 0.32 eV up, which is the classical barrier to capture without light. Any error in HSE06's gap passes into these energies. Stiff modes rule the phonons' mean energy, so the Huang–Rhys factor is a lower bound. The hole is taken from its band's edge, though by this method it first traps itself in this crystal, by 0.30 eV, which would lower the zero-phonon line by as much. In our tests in GaN, this method's emission peaks were 0.15 to 0.9 eV too low.", "The supercell's shape and volume were held, and the strain around this S reaches its images, so the formation energies may be too high or too low.", "The charge 0 is stable by only 0.10 eV, which is within this method's error, so it may not be stable at all. Only the nearest neighbours are listed, so longer bonds may be left out. HSE06 often makes so wide a gap too narrow, by a few tenths of an eV or, in the widest, by over 2 eV, so levels may lie further from one edge or both than is given, and one just inside the true gap may be missed. The edges' error also passes into the formation energies of charged states, and of those with a shallow or localised carrier."]}, "run_times": {"this_property": ["Our DFT code, r²SCAN single point (10 atoms, 80 k-points): 6 s on 4 vCPUs (Intel Xeon).", "Our DFT code, HSE06 single point with band energies (10 atoms, 48 k-points, bands at 1 k-point): 19 s on 16 vCPUs (AMD EPYC).", "Our DFT code, r²SCAN single point with band energies (10 atoms, 160 k-points, bands at 4 k-points): 9 s on 4 vCPUs (Intel Xeon).", "Our DFT code, r²SCAN DFPT Γ-point phonons, permittivity and Born charges with their ground state (10 atoms, 80 k-points, further k-points of its own for the field's response): 14 s on 16 vCPUs (AMD EPYC).", "pydefect, finite-size charge corrections, 13 runs: 2 to 3 s each on 4 vCPUs, summing to 30 s.", "Our DFT code, r²SCAN single point, 4 runs (80 atoms, 1 k-point): from 17 s (charged cell) to 44 s (spin-polarised) on 4 vCPUs (Intel Xeon), summing to 1.8 min.", "Its runs, timed or not, include those on the perfect crystal, and any on an element, but not those behind its hull of competing phases."]}}